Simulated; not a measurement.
{"formula": "RbNa2BO3", "space_group": "Pmmn", "property": "point defect", "of": {"defect": "Na on Rb's site"}, "method": {"name": "HSE06 supercell at one k-point, with the atoms held where r²SCAN left them after a search in PBEsol, and corrected for its size", "program": "VASP 6.6.1, with our DFT code for the band gap and the permittivities, and pydefect 0.10.1 for the correction"}, "notes": ["Charges from +2 to −2 were calculated, in a supercell of 56 atoms whose images lie 10.0 Å apart. There, at one mean-value k-point, away from Γ, VASP relaxed 18 defect structures with PBEsol, and then, with r²SCAN, the best at each charge that the defect held. A relaxation stops, often at its first step in the second functional, once it is predicted to gain under 4 meV more in the first or 8 meV in the second, and that gain is counted. One that runs out of steps may have up to 50 meV left. The size correction (after Kumagai and Oba) uses a static permittivity of 6.0 to 7.1 by axis.", "An electron that might trap itself beside it wasn't sought.", "The remaining notes are on the crystal's structure and ground state.", "The gap in r²SCAN is typically 20 to 30% too narrow, by our tests."], "caution": "Some of these results are doubtful; see the notes after them.", "structure": {"origin_choice": 2, "cell": {"a": 5.668, "b": 6.084, "c": 5.526}, "sites": [["Rb", "2a", 0.25, 0.25, 0.1104], ["Na", "4e", 0.25, 0.5187, 0.6343], ["B", "2b", 0.25, 0.75, 0.2133], ["O", "2b", 0.25, 0.75, 0.9639], ["O", "4f", 0.5398, 0.25, 0.655]], "relaxed_in": "r²SCAN", "starting_structure": "a measured one from the Crystallography Open Database"}, "values": {"stable_charges": null, "transition_levels": null}, "ground_state": {"method": "r²SCAN", "program": "our DFT code", "energy_above_hull_meV_per_atom": 0, "magnetic_order": "none"}, "notes_on_the_results": {"notes": ["VASP then ran HSE06 on three of the defect's structures and on the perfect cell, with the atoms held. Those are the states that were stable in r²SCAN or might become so, and the hybrid hasn't tested any other charge. The valence-band top is the perfect cell's highest level, moved by r²SCAN's step from its k-point to the true top, and the gap of 4.9 eV is HSE06's by our DFT code.", "Its levels in HSE06 aren't settled, since the study in r²SCAN, with self-interaction taken out, traps a hole on it, and the hybrid binds it less than that study does, and by under 0.6 eV if at all, on a structure from that study.", "Counting from the valence-band top, the study from r²SCAN's energies, in the same gap, has (+1/0) at 0.78 eV. That study's energy at a charge of +1 isn't plain r²SCAN's, whose self-interaction tends to spread a carrier. The trapped hole's energy is taken from its orbital, as calculated in the same structure without that carrier. Not all of that study's levels are settled.", "These further numbers aren't settled. By HSE06's own states, at +1, 0 and −1, (+1/0) lies 0.16 eV inside the valence band, and the charge is 0 throughout the gap."], "on_the_method": {"known_error": "This sort of defect wasn't checked systematically, but donors' levels deeper than 0.1 eV were 0.3 eV from measured ones on average, and anion vacancies' 0.5 eV."}}, "run_times": {"this_property": ["Our DFT code, r²SCAN single point (14 atoms, 54 k-points): 8 s on 4 vCPUs (AMD EPYC).", "Our DFT code, HSE06 single point (14 atoms, 36 k-points): 22 s on 16 vCPUs (AMD EPYC).", "Our DFT code, r²SCAN single point with band energies (14 atoms, 108 k-points, bands at 4 k-points): 9 s on 4 vCPUs (AMD EPYC).", "Our DFT code, r²SCAN DFPT Γ-point phonons, permittivity and Born charges with their ground state (14 atoms, 54 k-points, further k-points of its own for the field's response): 25 s on 16 vCPUs (AMD EPYC).", "pydefect, finite-size charge corrections, 36 runs: 2 to 3 s each on 4 vCPUs (AMD EPYC), summing to 83 s.", "Its runs, timed or not, include those on the perfect crystal, and the semilocal search for the defect's structures."]}}